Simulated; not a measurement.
{"formula": "MgHf8", "space_group": "I4/mmm", "property": "plasma frequency and Fermi velocity", "method": {"name": "r²SCAN", "program": "The DFT code and BoltzTraP2 26.3.1", "known_error": "In our tests on 28 metals, its plasma frequencies missed the measured ones by 13% in the median and were mostly too high, most of all in the magnets Fe and FeSn, at 1.7 and 2.6 times the measured."}, "notes": ["BoltzTraP2 interpolated the bands from 692 irreducible k-points. The sums over the Fermi surface are at 300 K, without spin–orbit coupling. The plasma frequency is Drude's, unscreened. All electrons are taken to have one mean free path λ, which isn't calculated. Correlations that make electrons heavier are left out."], "values": {"plasma_frequency_eV": 2.52, "rms_fermi_velocity_1e5_m_per_s": 2.89, "resistivity_times_mean_free_path_1e-16_ohm_m2": 24.2, "lowest_plasma_frequency_eV": 2.2, "highest_plasma_frequency_eV": 2.67, "resistivity_times_mean_free_path_along_best_axis_1e-16_ohm_m2": 22.3, "resistivity_times_mean_free_path_along_worst_axis_1e-16_ohm_m2": 29.3}, "structure": {"cell": {"a": 9.548, "c": 4.405}, "sites": [["Mg", "2a", 0, 0, 0], ["Hf", "8h", 0.3296, 0.3296, 0], ["Hf", "8i", 0.3368, 0, 0]], "relaxed_in": "r²SCAN", "starting_structure": "a calculated one from the Alexandria database"}, "ground_state": {"method": "r²SCAN", "program": "dft", "energy_above_hull_meV_per_atom": 72, "magnetic_order": "none"}, "notes_on_the_results": {"notes": ["The plasma frequency is 2.67 eV in the ab plane and 2.20 along c, with a root mean square of 2.52. On their own k-mesh, these sums have 0.65 states per eV and atom at the Fermi level.", "The resistivity times λ is 22.3 × 10⁻¹⁶ Ω m² in the ab plane and 29.3 along c, with a harmonic mean of 24.2."]}, "run_times": {"this_property": ["r²SCAN single point with band energies (9 atoms, 320 k-points, bands at 48 k-points): 38 s on 4 vCPUs (Intel Xeon).", "r²SCAN single point with band energies, 6 runs (9 atoms, 320 k-points): from 10 s (bands at 282 k-points) to 53 s (bands at 692 k-points) on 16 vCPUs, summing to 2.4 min.", "BoltzTraP2, band interpolation and Boltzmann transport, 4 runs (9 atoms): from 3 s (9 bands, 48 irreducible k-points) to 6 s (10 bands, 692 irreducible k-points) on 4 vCPUs (Intel Xeon), summing to 15 s.", "Together these used 42 vCPU-minutes."]}}